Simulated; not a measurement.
{"material": "Pm-3m CuAu₃(111) on Pm-3m YPt₃(111)", "family": "joints between two conductors", "design": {"substrate": "YPt3", "film": "CuAu3", "fit": 1}, "method": "One abrupt interface between two stoichiometric slabs in vacuum, at 0 K, with the film strained to the substrate. Indices are on the axes of each space group's standard setting. Each crystal was relaxed beforehand in r²SCAN+rVV10 in VASP. The learned potential PET-MAD ranked its faces and endings, and with D3 chose the arrangement, and but for magnetic metals and some other magnets set the film's thinning and inner displacements and each slab's far face, which DFT holds as they are. r²SCAN+rVV10 in our DFT code (PAW, 480 eV, dipole correction) relaxed up to 6 Å on each side of the interface, and the same atoms of each slab alone, for up to three pairs of endings. The values are those of the pair with the highest work of separation less the cost of its two cuts, which is the potential's less what the bare slabs gain in DFT.", "check_against_measurements": {"summary": "The works were compared with published values for 30 pairs. The 6 pairs of solid elements, whose values rest on estimated surface energies, were 0.27 J/m² off (root mean square), but the 24 of a metal on a carbide, nitride or boride, mostly measured as liquid drops and then raised by 28% (the median by which the solid metals' calculated surface energies exceed their liquids' measured surface tensions), were 1.3 J/m² too high on average, and their differences hardly beat predicting none (1.15 against 1.26 J/m²). The work functions of 41 faces, nearly all of elements, were 0.31 eV off, and 0.11 eV too low on average. Works between other compounds, and the distance, are unchecked. About a fifth of the library was added after this comparison: most of its magnets, ordered alloys and semimetals, every crystal of over 24 atoms, and those with Pr, Nd or a noble gas.", "properties": {"work of separation": {"bar": "missed, with an error in a change of 1.18 J/m², against a bar of 0.45 and 1.44 for predicting no change", "least_change_taken_as_resolved": "1.45 J/m²"}, "contact potential": {"bar": "missed, with an error in a change of 0.41 eV, against a bar of 0.30 and 0.82 for predicting no change", "least_change_taken_as_resolved": "0.45 eV"}}}, "warnings": ["Nothing tests how far the two crystals would react in time, or whether this interface could be grown. Other faces, endings or oxygen contents can give very different values."], "substrate": {"formula": "YPt3", "space_group": "Pm-3m", "lattice_lengths_A": [4.088, 4.088, 4.088], "face": "(111)", "cells_in_the_ending": 1, "outer_planes_before_relaxing": "YPt₃, YPt₃ at 2.4 Å", "on_the_relaxed_bare_face": "each element's outermost atom lies at a depth of 0.0 Å for Y and 0.2 Å for Pt", "bare_work_function_eV": 4.39}, "film": {"formula": "CuAu3", "space_group": "Pm-3m", "lattice_lengths_A": [3.999, 3.999, 3.999], "face": "(111)", "cells_in_the_ending": 1, "outer_planes_before_relaxing": "CuAu₃, CuAu₃ at 2.3 Å", "on_the_relaxed_bare_face": "each element's outermost atom lies at a depth of 0.0 Å for Au and 0.2 Å for Cu", "note": "The lattice lengths are the unstrained crystal's, and the bare levels the strained film's.", "bare_work_function_eV": 5.06}, "fit": "1 cell of CuAu₃(111) on 1 of YPt₃(111), with [01-1] along [10-1], in 28.9 Å² and 40 atoms; the film is strained by +2.2% and +2.2% in the plane and −2.3% along its normal", "values": {"work_of_separation_J_per_m2": 3.28, "shortest_distance_across_A": 2.73, "contact_potential_eV": 0.67}, "standard_errors": {}, "definitions": {"work_of_separation_J_per_m2": "The energy to part the interface into two relaxed slabs, with the film still strained.", "shortest_distance_across_A": "The shortest distance between an atom of the substrate and one of the film.", "contact_potential_eV": "The film's work function less the substrate's, on the bare faces that join."}, "search": ["the learned potential PET-MAD, with D3's dispersion, relaxed 32 placings, and has a work of separation of 3.31 J/m² for this one", "YPt₃ ends, before relaxing and in one cell of its face, in YPt₃, YPt₃ at 2.4 Å", "CuAu₃ ends, before relaxing and in one cell of its face, in CuAu₃, CuAu₃ at 2.3 Å"], "other_endings": [], "bonding": "shortest distance across 2.73 Å (Cu–Pt, the film's atom first); contacts within 1.17 times their covalent radii and 0.7 Å of both atoms' shortest: Cu–Pt 10.4 per nm² at 2.73 Å, Au–Pt 20.7 per nm² at 2.82–2.84 Å, Au–Y 10.4 per nm² at 2.96–2.97 Å", "structure": {"cell_A": [[5.782, 0.0, 0.0], [-2.891, 5.007, 0.0], [0.0, 0.0, 34.56]], "symbols": "Y Pt Pt Pt Y Pt Pt Pt Y Pt Pt Pt Y Pt Pt Pt Y Pt Pt Pt Cu Au Au Au Cu Au Au Au Cu Au Au Au Cu Au Au Au Cu Au Au Au", "substrate_atoms": 20, "positions_from_the_learned_potential_A": [[-0.0, 3.34, 6.81], [4.35, 0.83, 7.04], [2.89, 3.36, 7.04], [1.44, 0.83, 7.04], [0.0, 0.0, 9.35], [1.43, 2.52, 9.34], [-0.0, 4.99, 9.34], [-1.43, 2.52, 9.34], [2.89, 1.67, 11.69], [-1.45, 4.17, 11.69], [0.0, 1.67, 11.69], [1.45, 4.17, 11.69], [0.0, 3.33, 14.09], [4.33, 0.83, 14.03], [2.89, 3.33, 14.03], [1.45, 0.84, 14.03], [2.89, 5.0, 16.31], [1.49, 2.47, 16.44], [2.89, 0.05, 16.44], [4.29, 2.47, 16.44], [-0.0, 3.32, 27.58], [2.89, 3.29, 27.75], [1.46, 0.84, 27.75], [4.3, 0.83, 27.75], [2.88, 1.64, 25.47], [-0.01, 1.64, 25.44], [1.45, 4.16, 25.45], [-1.46, 4.17, 25.45], [2.89, 4.99, 23.21], [-0.01, 4.99, 23.21], [4.33, 2.49, 23.21], [1.44, 2.49, 23.21], [-0.01, 3.33, 21.04], [2.88, 3.32, 20.95], [1.45, 0.82, 20.95], [4.33, 0.83, 20.95], [2.89, 1.66, 18.63], [-0.0, 1.7, 18.73], [1.4, 4.15, 18.73], [-1.41, 4.14, 18.73]], "relaxed_positions_A": [[-0.0, 3.34, 6.81], [4.35, 0.83, 7.04], [2.89, 3.36, 7.04], [1.44, 0.83, 7.04], [0.0, 0.0, 9.35], [1.43, 2.52, 9.34], [-0.0, 4.99, 9.34], [-1.43, 2.52, 9.34], [2.89, 1.67, 11.69], [-1.45, 4.17, 11.69], [0.0, 1.67, 11.69], [1.45, 4.17, 11.69], [-0.0, 3.34, 14.08], [4.32, 0.84, 14.03], [2.89, 3.32, 14.03], [1.46, 0.84, 14.03], [2.89, 5.0, 16.29], [1.47, 2.48, 16.43], [2.89, 0.03, 16.43], [4.3, 2.48, 16.43], [-0.01, 3.34, 27.55], [2.88, 3.3, 27.71], [1.46, 0.86, 27.72], [4.29, 0.84, 27.72], [2.87, 1.65, 25.44], [-0.02, 1.66, 25.41], [1.44, 4.18, 25.41], [-1.47, 4.18, 25.41], [2.88, 5.0, 23.17], [-0.01, 5.0, 23.17], [4.32, 2.5, 23.17], [1.43, 2.5, 23.17], [-0.01, 3.33, 21.01], [2.89, 3.32, 20.93], [1.45, 0.83, 20.93], [4.33, 0.83, 20.93], [2.89, 1.66, 18.62], [0.01, 1.69, 18.72], [1.42, 4.14, 18.72], [-1.41, 4.14, 18.71]], "largest_force_eV_per_A": 0.017}, "run_times": ["structure search with the learned potential PET-MAD and D3 (40 atoms): 93 s on 16 vCPUs (Intel Xeon).", "r²SCAN+rVV10 relaxation of a slab in our DFT code, 3 runs (20 to 40 atoms): 31 to 121 s each on 16 vCPUs (AMD EPYC, Intel Xeon).", "r²SCAN+rVV10 single point of a slab in our DFT code, 3 runs (20 to 40 atoms): 22 to 106 s each on 16 vCPUs (AMD EPYC, Intel Xeon)."]}